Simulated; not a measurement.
{"material": "Fm-3m Pd(110) on P-6m2 WC(10-10)", "family": "joints between two conductors", "design": {"substrate": "WC", "film": "Pd", "fit": 1}, "method": "One abrupt interface between two stoichiometric slabs in vacuum, at 0 K, with the film strained to the substrate. Indices are on the axes of each space group's standard setting. Each crystal was relaxed beforehand in r²SCAN+rVV10 in VASP. The learned potential PET-MAD ranked its faces and endings, and with D3 chose the arrangement, and but for magnetic metals and some other magnets set the film's thinning and inner displacements and each slab's far face, which DFT holds as they are. r²SCAN+rVV10 in our DFT code (PAW, 480 eV, dipole correction) relaxed up to 6 Å on each side of the interface, and the same atoms of each slab alone, for up to three pairs of endings. The values are those of the pair with the highest work of separation less the cost of its two cuts, which is the potential's less what the bare slabs gain in DFT.", "check_against_measurements": {"summary": "The works were compared with published values for 30 pairs. The 6 pairs of solid elements, whose values rest on estimated surface energies, were 0.27 J/m² off (root mean square), but the 24 of a metal on a carbide, nitride or boride, mostly measured as liquid drops and then raised by 28% (the median by which the solid metals' calculated surface energies exceed their liquids' measured surface tensions), were 1.3 J/m² too high on average, and their differences hardly beat predicting none (1.15 against 1.26 J/m²). The work functions of 41 faces, nearly all of elements, were 0.31 eV off, and 0.11 eV too low on average. Works between other compounds, and the distance, are unchecked. About a fifth of the library was added after this comparison: most of its magnets, ordered alloys and semimetals, every crystal of over 24 atoms, and those with Pr, Nd or a noble gas.", "properties": {"work of separation": {"bar": "missed, with an error in a change of 1.18 J/m², against a bar of 0.45 and 1.44 for predicting no change", "least_change_taken_as_resolved": "1.45 J/m²"}, "contact potential": {"bar": "missed, with an error in a change of 0.41 eV, against a bar of 0.30 and 0.82 for predicting no change", "least_change_taken_as_resolved": "0.45 eV"}}}, "warnings": ["Nothing tests how far the two crystals would react in time, or whether this interface could be grown. Other faces, endings or oxygen contents can give very different values."], "substrate": {"formula": "WC", "space_group": "P-6m2", "lattice_lengths_A": [2.905, 2.905, 2.833], "face": "(10-10)", "cells_in_the_ending": 1, "outer_planes_before_relaxing": "C, W at 0.8 Å, C at 2.5 Å", "on_the_relaxed_bare_face": "each element's outermost atom lies at a depth of 0.0 Å for C and 0.6 Å for W", "bare_work_function_eV": 5.46}, "film": {"formula": "Pd", "space_group": "Fm-3m", "lattice_lengths_A": [3.897, 3.897, 3.897], "face": "(110)", "cells_in_the_ending": 1, "outer_planes_before_relaxing": "Pd, Pd at 1.4 Å, Pd at 2.8 Å", "note": "The lattice lengths are the unstrained crystal's, and the bare levels the strained film's.", "bare_work_function_eV": 4.79}, "fit": "3 cells of Pd(110) on 4 of WC(10-10), with [1-10] along [0001], in 32.9 Å² and 67 atoms; the film is strained by +2.8% and −0.6% in the plane and −0.5% along its normal", "values": {"work_of_separation_J_per_m2": 4.27, "shortest_distance_across_A": 1.96, "contact_potential_eV": -0.67}, "standard_errors": {}, "definitions": {"work_of_separation_J_per_m2": "The energy to part the interface into two relaxed slabs, with the film still strained.", "shortest_distance_across_A": "The shortest distance between an atom of the substrate and one of the film.", "contact_potential_eV": "The film's work function less the substrate's, on the bare faces that join."}, "search": ["the learned potential PET-MAD, with D3's dispersion, relaxed 32 placings, and has a work of separation of 3.66 J/m² for this one", "WC ends, before relaxing and in one cell of its face, in C, W at 0.8 Å, C at 2.5 Å"], "other_endings": [], "bonding": "shortest distance across 1.96 Å (Pd–C, the film's atom first); contacts within 1.17 times their covalent radii and 0.7 Å of both atoms' shortest: Pd–C 12.2 per nm² at 1.96–2.16 Å, Pd–W 6.1 per nm² at 2.80 Å", "structure": {"cell_A": [[2.833, 0.0, 0.0], [0.0, 11.62, 0.0], [0.0, 0.0, 38.4]], "symbols": "W C W C W C W C W C W C W C W C W C W C W C W C W C W C W C W C W C W C W C W C Pd Pd Pd Pd Pd Pd Pd Pd Pd Pd Pd Pd Pd Pd Pd Pd Pd Pd Pd Pd Pd Pd Pd Pd Pd Pd Pd", "substrate_atoms": 40, "positions_from_the_learned_potential_A": [[2.83, 11.62, 7.55], [1.41, 1.45, 8.28], [2.83, 1.45, 9.99], [1.41, 11.62, 10.84], [0.0, 0.0, 12.52], [1.42, 1.45, 13.35], [0.0, 1.45, 15.04], [1.42, 11.62, 15.83], [0.0, 0.0, 17.53], [1.42, 1.4, 18.32], [2.83, 2.9, 7.55], [1.41, 4.36, 8.28], [2.83, 4.36, 9.99], [1.41, 2.9, 10.84], [0.0, 2.9, 12.52], [1.42, 4.36, 13.35], [0.0, 4.35, 15.05], [1.42, 2.89, 15.88], [0.0, 2.88, 17.61], [1.42, 4.34, 18.22], [2.83, 5.81, 7.55], [1.41, 7.26, 8.28], [2.83, 7.26, 9.99], [1.41, 5.81, 10.84], [0.0, 5.81, 12.52], [1.42, 7.26, 13.35], [0.0, 7.27, 15.05], [1.42, 5.81, 15.88], [0.01, 5.81, 17.59], [1.42, 7.27, 18.21], [2.83, 8.71, 7.55], [1.41, 10.17, 8.28], [2.83, 10.17, 9.99], [1.41, 8.71, 10.84], [0.0, 8.71, 12.52], [1.42, 10.17, 13.35], [0.0, 10.17, 15.04], [1.42, 8.73, 15.88], [0.01, 8.74, 17.61], [1.42, 10.22, 18.32], [1.42, 7.73, 30.85], [0.01, 5.79, 29.6], [1.42, 7.73, 28.19], [0.0, 5.79, 26.83], [1.42, 7.73, 25.5], [2.83, 5.79, 24.11], [1.41, 7.73, 22.76], [2.83, 5.79, 21.33], [1.41, 7.79, 20.1], [1.42, 3.86, 30.85], [0.01, 1.92, 29.6], [1.42, 3.86, 28.19], [0.0, 1.92, 26.83], [1.42, 3.86, 25.5], [2.83, 1.92, 24.13], [1.41, 3.86, 22.76], [2.83, 1.86, 21.41], [1.41, 3.79, 20.1], [1.42, 11.6, 30.85], [0.01, 9.67, 29.6], [1.42, 11.6, 28.19], [0.0, 9.67, 26.83], [1.42, 11.6, 25.5], [2.83, 9.66, 24.13], [1.41, 11.6, 22.77], [2.83, 9.73, 21.4], [1.42, 11.61, 19.95]], "relaxed_positions_A": [[2.83, 11.62, 7.55], [1.41, 1.45, 8.28], [2.83, 1.45, 9.99], [1.41, 11.62, 10.84], [0.0, 0.0, 12.52], [1.42, 1.45, 13.35], [-0.0, 1.45, 15.02], [1.42, 11.62, 15.82], [-0.0, -0.0, 17.49], [1.42, 1.4, 18.27], [2.83, 2.9, 7.55], [1.41, 4.36, 8.28], [2.83, 4.36, 9.99], [1.41, 2.9, 10.84], [0.0, 2.9, 12.52], [1.42, 4.36, 13.35], [-0.0, 4.35, 15.04], [1.42, 2.89, 15.88], [-0.0, 2.88, 17.57], [1.42, 4.35, 18.19], [2.83, 5.81, 7.55], [1.41, 7.26, 8.28], [2.83, 7.26, 9.99], [1.41, 5.81, 10.84], [0.0, 5.81, 12.52], [1.42, 7.26, 13.35], [-0.0, 7.27, 15.04], [1.42, 5.81, 15.88], [0.0, 5.81, 17.55], [1.42, 7.27, 18.18], [2.83, 8.71, 7.55], [1.41, 10.17, 8.28], [2.83, 10.17, 9.99], [1.41, 8.71, 10.84], [0.0, 8.71, 12.52], [1.42, 10.17, 13.35], [-0.0, 10.16, 15.02], [1.42, 8.72, 15.88], [-0.0, 8.74, 17.57], [1.42, 10.22, 18.27], [1.42, 7.73, 30.84], [0.01, 5.8, 29.6], [1.42, 7.73, 28.19], [0.0, 5.8, 26.83], [1.42, 7.73, 25.49], [2.83, 5.8, 24.1], [1.41, 7.74, 22.75], [2.83, 5.79, 21.34], [1.41, 7.76, 20.08], [1.42, 3.86, 30.84], [0.01, 1.92, 29.6], [1.42, 3.86, 28.19], [0.0, 1.92, 26.83], [1.42, 3.86, 25.49], [2.83, 1.92, 24.11], [1.41, 3.86, 22.75], [2.83, 1.87, 21.37], [1.41, 3.83, 20.08], [1.42, 11.61, 30.84], [0.01, 9.67, 29.6], [1.42, 11.61, 28.19], [0.0, 9.67, 26.83], [1.42, 11.61, 25.49], [2.83, 9.67, 24.11], [1.41, 11.61, 22.75], [2.83, 9.72, 21.37], [1.42, 11.61, 19.91]], "largest_force_eV_per_A": 0.049}, "run_times": ["structure search with the learned potential PET-MAD and D3 (67 atoms): 71 s on 16 vCPUs (Intel Xeon).", "r²SCAN+rVV10 relaxation of a slab in our DFT code, 3 runs (27 to 67 atoms): 54 to 192 s each on 16 vCPUs (AMD EPYC).", "r²SCAN+rVV10 single point of a slab in our DFT code, 3 runs (27 to 67 atoms): 61 to 229 s each on 16 vCPUs (AMD EPYC)."]}